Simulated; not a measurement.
{"reaction": "SiF3(OiPr) → SiF3(OH) + propene", "what": "Loss of an alkene from OiPr in trifluoro(isopropoxy)silane, in the gas", "ligands": {"OiPr": "isopropoxo", "OH": "hydroxo"}, "about": "Each species is calculated as one uncharged molecule in vacuum, in its lowest form found, whatever its form in a real solid, liquid or vapour. Molecules are chosen to fill series, and some have never been made.", "series": ["Loss of an alkene from X in SiF3X, in the gas", "Loss of an alkene from OiPr in Si(OiPr)Z3, in the gas"], "method": {"program": "The DFT code, in Gaussian basis sets, with all electrons and scalar relativity (X2C).", "structures": "Shapes, conformers and spins were searched with the learned potential OrbMol-v2. The lowest few of each spin were then relaxed in PBE0-D3(BJ), which also gave the harmonic vibrations. That used x2c-TZVPPall on C and H, and the energies' basis on other atoms.", "energies": "Single points on those structures, each with a search for lower electronic states, in x2c-TZVPPall (quadruple zeta from K on) with added diffuse functions, and with no counterpoise correction. Open shells are unrestricted, and so is a singlet where that lowers it. Each species has the spin that is lowest in ωB97M-V, which is the main method. ωB97M(2) is a double hybrid.", "CCSD(T)": "On restricted Hartree–Fock orbitals, in x2c-TZVPPall, plus MP2's change on going to x2c-QZVPPall with added diffuse functions. Hf to Hg instead have cc-pwCVTZ-PP and cc-pwCVQZ-PP, with core potentials. The valence is correlated, with any shells just under it, and the rest is frozen. It isn't extrapolated to a complete basis.", "thermal_terms": "An ideal gas at 1 bar, of rigid rotors with PBE0-D3(BJ)'s unscaled harmonic vibrations. The entropy of modes under about 100 cm⁻¹ is damped by Grimme's formula. Only one conformer counts, so entropies and free energies of floppy molecules are rough. All the methods share these terms, and the spin–orbit shift.", "charges_and_bond_orders": "Intrinsic charges and spin populations come from the DFT code's own form of intrinsic atomic orbitals, and bond orders are Wiberg–Mayer indices in similar orbitals.", "spin_orbit_coupling": "Only degenerate radicals' first-order lowering is counted, from their PBE0 orbitals, or for a free atom from the DFT code's built-in PBE atom."}, "check_against_measurements": "This kind of step is unchecked, as the check had no such case. On 16 measured enthalpies of reductive elimination (of H2, CH4, SiH4 or a halogen, mostly from groups 13 and 14), ωB97M-V is off by a mean of 11 kJ/mol (3.7%), and passes the marks that were set beforehand.", "check_of_the_search": "Of 139 random reactions that were searched again, with 2.5 times the effort and other random starts, 0 of 263 species and 2 of 32 saddles came out over 4 kJ/mol lower. The largest fall in a barrier was 41 kJ/mol (13%). The reaction enthalpies moved by a mean of 0.1 kJ/mol (0.04%). That leaves out 1 whose repeat hadn't ended.", "products_less_reactants": {"enthalpy_at_298_K_kJ_per_mol": {"ωB97M-V": 63.9, "PBE0-D3(BJ)": 71.3, "r²SCAN-D4": 66.9, "ωB97M(2)": 65.0, "CCSD(T)": 59.0}, "agreement": "The 5 values agree on its sign. They span 12 kJ/mol, or 19% of ωB97M-V's.", "its_parts_kJ_per_mol": {"ωB97M-V electronic energy": 75.5, "spin–orbit shift": 0.0, "PBE0-D3(BJ) zero-point energy": -14.1, "heating to 298 K": 2.5}, "PBE0-D3(BJ)_entropy_at_298_K_J_per_mol_K": 173, "ωB97M-V_Gibbs_energy_at_1_bar_kJ_per_mol": {"298 K": 12, "500 K": -25, "700 K": -63}, "D3(BJ)_dispersion's_part_of_PBE0's_value_kJ_per_mol": 9.8}, "barrier": {"path": "One step, in the reactant's spin, in which a hydrogen moves from the alkyl group's second carbon to the ligand's donor atom, whose bond to that group breaks. No other mechanism was searched, and one may be faster.", "search": "It's the lowest found in 16 tries with the learned potential OrbMol-v2, refined in PBE0-D3(BJ). Only the potential's own saddle, which lies close by, was followed downhill to both sides.", "check_against_measurements": "This kind of step is unchecked, as the check had no such case. A check on 9 measured activation energies (of β-hydride elimination from alkyls of B, Al and Ga, and of the decay of SiH4, Si2H6 and GeH4) missed its marks, as only 5 gave a saddle in PBE0. With ωB97M-V added for such saddles, 9 of the same cases give one, and ωB97M-V is off by a mean of 10 kJ/mol (6.3%), and most on Si2H6, whose saddle lies under its products. Its changes between like molecules are 83% off, and too few are clear for a verdict.", "from_the_separate_reactants_to_the_saddle_without_tunnelling": {"enthalpy_at_298_K_kJ_per_mol": {"ωB97M-V": 221.9, "PBE0-D3(BJ)": 218.7, "r²SCAN-D4": 204.8, "ωB97M(2)": 226.6, "CCSD(T)": 233.3}, "agreement": "The 5 values agree on its sign. They span 29 kJ/mol, or 13% of ωB97M-V's.", "its_parts_kJ_per_mol": {"ωB97M-V electronic energy": 241.0, "spin–orbit shift": 0.0, "PBE0-D3(BJ) zero-point energy": -20.0, "heating to 298 K": 0.8}, "PBE0-D3(BJ)_entropy_at_298_K_J_per_mol_K": 7, "ωB97M-V_Gibbs_energy_at_1_bar_kJ_per_mol": {"298 K": 220, "500 K": 219, "700 K": 217}, "D3(BJ)_dispersion's_part_of_PBE0's_value_kJ_per_mol": -0.3}, "saddle_in_PBE0-D3(BJ)": {"imaginary_wavenumber_cm⁻¹": 1202, "breaking": [{"bond": "C–H", "length_Å": 1.233, "order": 0.53}, {"bond": "O–C", "length_Å": 2.193, "order": 0.23}], "forming": [{"bond": "O–H", "length_Å": 1.478, "order": 0.2}], "moving_hydrogen's_intrinsic_charge_e": 0.35, "centre's_intrinsic_charge_e": 2.01, "atoms_Å": "Si 0.000 0.000 0.000; F -0.913 -0.353 -1.246; F -0.579 -0.863 1.207; F 1.415 -0.633 -0.321; C -1.831 2.004 2.481; C -0.781 2.854 1.907; C -1.010 3.804 0.905; O 0.028 1.532 0.354; H -1.462 1.017 2.750; H -2.694 1.923 1.821; H -2.158 2.507 3.402; H 0.203 2.801 2.357; H -0.587 2.870 0.220; H -2.037 4.010 0.625; H -0.295 4.610 0.789"}}, "rates": {"method": "Transition-state theory for this one path, with no tunnelling or recrossing. It's capped where the step or its reverse would outrun the collisions of hard spheres 5 Å across. It's the forward rate alone, in the high-pressure limit, so a small molecule at a reactor's pressure can be far slower, and a surface far faster. The rates aren't checked against measurements, and an error of 10 kJ/mol changes one 8-fold at 300 °C. The methods share their entropies, whose error can be tenfold too, and isn't in the spread.", "200 °C": {"log10_of_the_rate_per_s": {"ωB97M-V": -11.2, "PBE0-D3(BJ)": -10.8, "r²SCAN-D4": -9.3, "ωB97M(2)": -11.7, "CCSD(T)": -12.4}, "spread_across_methods_in_powers_of_ten": 3.1, "in_ωB97M-V": {"set_by": "the saddle", "ΔH_kJ_per_mol": 223, "log10_of_the_prefactor_of_exp(−ΔH/RT)_per_s": 13.4}}, "300 °C": {"log10_of_the_rate_per_s": {"ωB97M-V": -6.8, "PBE0-D3(BJ)": -6.5, "r²SCAN-D4": -5.2, "ωB97M(2)": -7.2, "CCSD(T)": -7.8}, "spread_across_methods_in_powers_of_ten": 2.6, "in_ωB97M-V": {"set_by": "the saddle", "ΔH_kJ_per_mol": 223, "log10_of_the_prefactor_of_exp(−ΔH/RT)_per_s": 13.5}}, "400 °C": {"log10_of_the_rate_per_s": {"ωB97M-V": -3.7, "PBE0-D3(BJ)": -3.5, "r²SCAN-D4": -2.4, "ωB97M(2)": -4.1, "CCSD(T)": -4.6}, "spread_across_methods_in_powers_of_ten": 2.2, "in_ωB97M-V": {"set_by": "the saddle", "ΔH_kJ_per_mol": 223, "log10_of_the_prefactor_of_exp(−ΔH/RT)_per_s": 13.6}}}, "species": [{"species": "SiF3(OiPr)", "name": "trifluoro(isopropoxy)silane", "formula": "C3H7F3OSi", "spin": "singlet", "starts_relaxed": {"by the learned potential": 24, "by DFT, until clearly higher": 2}, "in_PBE0-D3(BJ)": {"bonds_to_the_centre": [{"ligand": "F", "count": 3, "distances_Å": {"Si–F": 1.567}, "bond_order": 0.69, "relaxed_force_constant_N_per_m": 609, "ligand's_intrinsic_charge_e": -0.55}, {"ligand": "OiPr", "count": 1, "distances_Å": {"Si–O": 1.593}, "bond_order": 0.85, "relaxed_force_constant_N_per_m": 575, "ligand's_intrinsic_charge_e": -0.41}], "angles_degrees": {"F–Si–F": [106, 108, 109], "F–Si–O": [109, 112, 113]}, "centre's_charge_e": {"intrinsic": 2.07, "Bader": 3.33}, "dipole_moment_D": 2.83, "highest_filled_level_eV": -9.16, "orbital_gap_eV": 8.82, "zero_point_energy_kJ_per_mol": 285.6, "entropy_at_298_K_J_per_mol_K": 407, "strongest_harmonic_infrared_bands_[cm⁻¹,km/mol]": [[974, 192], [1002, 190], [1120, 167], [1158, 327], [3141, 65]], "atoms_Å": "Si 0.000 0.000 0.000; F -0.239 -0.884 -1.272; F -0.168 -0.919 1.268; F 1.497 0.489 0.003; C -1.894 2.044 2.061; C -1.051 2.360 0.846; C -1.584 3.525 0.047; O -1.025 1.219 -0.028; H -1.493 1.193 2.612; H -2.916 1.810 1.758; H -1.921 2.904 2.733; H -0.024 2.579 1.159; H -2.599 3.313 -0.294; H -1.606 4.426 0.662; H -0.958 3.715 -0.825"}}, {"species": "SiF3(OH)", "name": "trifluoro(hydroxy)silane", "formula": "HF3OSi", "spin": "singlet", "starts_relaxed": {"by the learned potential": 24, "by DFT, until clearly higher": 3}, "in_PBE0-D3(BJ)": {"bonds_to_the_centre": [{"ligand": "F", "count": 3, "distances_Å": {"Si–F": 1.572}, "bond_order": 0.68, "relaxed_force_constant_N_per_m": 592, "ligand's_intrinsic_charge_e": -0.55}, {"ligand": "OH", "count": 1, "distances_Å": {"Si–O": 1.604}, "bond_order": 0.84, "relaxed_force_constant_N_per_m": 560, "ligand's_intrinsic_charge_e": -0.43}], "angles_degrees": {"F–Si–F": [107, 109], "F–Si–O": [107, 112]}, "centre's_charge_e": {"intrinsic": 2.08, "Bader": 3.33}, "dipole_moment_D": 2.12, "highest_filled_level_eV": -10.75, "orbital_gap_eV": 10.05, "zero_point_energy_kJ_per_mol": 62.2, "entropy_at_298_K_J_per_mol_K": 316, "strongest_harmonic_infrared_bands_[cm⁻¹,km/mol]": [[805, 109], [986, 224], [1014, 248], [1041, 198], [3953, 139]], "atoms_Å": "Si 0.000 0.000 0.000; F -0.024 -1.378 -0.756; F -1.463 0.264 0.511; F 0.952 -0.120 1.235; O 0.551 1.193 -0.919; H 0.101 1.433 -1.728"}}, {"species": "propene", "name": "propene", "formula": "C3H6", "smiles": "C=CC", "spin": "singlet"}], "run_times": ["search over shapes, conformers and spins, with the learned potential OrbMol-v2, 3 runs (6 to 15 atoms): 18 to 51 s each on 4 vCPUs (AMD EPYC).", "PBE0-D3(BJ) relaxations and vibrations, in the DFT code (15 atoms): 103 s on 8 vCPUs (AMD EPYC).", "single points in four functionals, with PBE0's charges and bond orders, in the DFT code, 2 runs (15 atoms): 76 to 84 s each on 8 vCPUs (AMD EPYC).", "PBE0-D3(BJ) relaxations and vibrations, in the DFT code, 2 runs (6 to 9 atoms): 12 to 42 s each on 4 vCPUs (AMD EPYC).", "single points in four functionals, with PBE0's charges and bond orders, in the DFT code, 2 runs (6 to 9 atoms): 24 to 27 s each on 4 vCPUs (AMD EPYC).", "CCSD(T) in a triple-zeta basis, and MP2 in a quadruple-zeta one, in the DFT code, 2 runs (15 atoms): 211 to 259 s each on 16 vCPUs (AMD EPYC).", "CCSD(T) in a triple-zeta basis, and MP2 in a quadruple-zeta one, in the DFT code, 2 runs (6 to 9 atoms): 7 to 9 s each on 8 vCPUs (AMD EPYC).", "search for the saddle point, with the learned potential OrbMol-v2 (15 atoms): 168 s on 4 vCPUs (AMD EPYC).", "PBE0-D3(BJ) saddle search and vibrations, in the DFT code (15 atoms): 80 s on 8 vCPUs (AMD EPYC)."]}